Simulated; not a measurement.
{"film": "amorphous Ga–Zn oxide (Ga:Zn = 1:5)", "defect": "one H in an oxygen vacancy", "method": "Plane-wave PAW DFT in VASP 6.6.1, with the potentials In_d, Ga_d_GW, Zn, O and H, at 450 eV, in a periodic amorphous cell of about 72 metal atoms, made self-consistent at the one k-point (¼, ¼, ¼). Each run begins with a rough one in PBEsol, which in a charged cell gives a BRMIX warning, as it starts from neutral atoms. Every run is a single point at a structure that r²SCAN relaxed in our DFT code, in a cell that a learned potential had quenched. A defect's structure is a minimum from a search about one site. It needn't be the lowest there, nor its charge the stable one. The cell has one defect for about 100 O, and a uniform background cancels any charge. Its O are matched to the perfect film's by the least movement, which also names any vacant site, and a distance from the defect is from the nearest of that site and its H. r²SCAN and LAK are meta-GGAs, and HSE06 is a screened hybrid. A hyperfine coupling, as ESR or ENDOR sees it, is between the cell's one unpaired electron and a nucleus, with the atoms at rest, scalar relativity and no spin–orbit coupling. It has an isotropic (Fermi contact) part and a dipolar one, and its principal values include both. The core's polarisation is included for O, and left out for the metals. The nuclear g-factors are 5.586 for ¹H, −0.758 for ¹⁷O, 1.231 for ¹¹⁵In, 1.344 for ⁶⁹Ga and 0.350 for ⁶⁷Zn, from PySCF's table. An atom's spin is that within its own sphere, so the atoms' spins add up to less than one, and H's small sphere holds only about 37% of a neutral H atom's. The spread is the share of the atoms over which the spin lies, by the participation ratio of their spins' sizes. The pattern's standard deviation is that in field of all the ESR lines together, resolved splittings included, from the couplings of all the cell's In, Ga and H, taken as those isotopes, over all directions, at a g of 2 and in a much greater field. It isn't one line's width, and where one nucleus gives most of it, ESR may see separate lines. In, Ga and Zn count as bonded to O within 2.65, 2.35 and 2.5 Å, and to H within 2.45, 2.2 and 2.25, and H to O within 1.3.", "film's_making": "The film is modelled by 7 cubic, periodic and stoichiometric cells of 150 atoms, with no surface and no hydrogen of their own. A learned potential cooled each from a melt, at 30 K/ps from 1,900 to 700 K, at no pressure. Most compositions were cooled more slowly, but those like this one then tend to crystallise. 1 more of this film's cells was dropped for beginning to crystallise. r²SCAN relaxed the cells to zero pressure, though a cube keeps a shear stress of about 1 GPa, and aged them: it put a vacancy (neutral, and +2) or a proton at each O, or a hydride beside each metal atom, relaxed, undid that and relaxed again, and kept any form that was over 0.04 eV lower with no O–O or metal–metal bond. A wider search can still find lower ones. A sputtered or ALD film isn't made so, and its structure may differ.", "known_errors": "Such a form is almost never the stable one, and many sites have none. Of about 2,100, 99% lay over the mean of the two neighbouring charges in HSE06, and a neutral H atom by 1.7 to 3.2 eV. In eight small radicals in r²SCAN, each element's largest principal values were on average within 3% of those of PySCF with all electrons. In another, whose spin lies in a p orbital of O, r²SCAN's isotropic part there was 50% too large, and HSE06's 4%. At a Zn with spin in its d shell, the core's term that is left out can exceed the isotropic coupling. In six defects' cells in r²SCAN, four k-points moved the largest isotropic coupling by at most 3%, though in three the gap closed, so a larger cell, which wasn't tried, might not hold the electron so. LAK's and HSE06's values are at r²SCAN's structure, and would differ at their own. No second code has repeated a film.", "lab_check": "Against the largest principal values at ten nuclei, of interstitial Zn in ZnSe, H in CaF₂, muonium in MgO and the radicals ZnH, GaO and InO, HSE06's median miss was 5%, with eight within 30%, which passes our bars of 15% and three quarters. r²SCAN's was 5%, and LAK's 6%. But the only Ga and In among them, in GaO and InO, were 46 and 68% too small in HSE06, 30 and 44% in r²SCAN, and 10 and 12% in LAK. We found no measured coupling of a vacancy, or in a film.", "series": "Hyperfine couplings: single H atoms in oxygen vacancies in amorphous Ga–Zn oxide (Ga:Zn = 1:5)", "cell": {"name": "cell 2, site 83", "atoms_with_no_defect": "Ga12 Zn60 O78", "side_Å": 12.43, "film's_density_g/cm³": 5.27}, "charge": "0", "hydrogen_is": "H on metal", "metals_about_the_vacant_site_in_the_perfect_film": "GaZn2", "atoms_within_4_Å_of_the_defect_or_described_below,_by_their_numbers_in_this_cell,_xyz_in_Å": "the vacant site: 0.23 0.07 -0.43; H 149: 0.00 0.00 0.00; Zn 32: -0.62 -1.50 -0.41; Zn 28: 0.78 0.05 1.56; O 73: 2.83 0.13 -1.15; Zn 37: 2.32 1.77 -0.05; Zn 48: 2.38 -1.67 -0.40; Ga 3: 1.82 0.71 -2.61; O 90: 1.41 2.30 -1.76; O 99: 2.26 -1.13 1.42; O 80: 0.88 -2.74 -0.94; O 140: -1.48 2.21 1.23; O 115: -1.21 -2.40 1.33; O 121: -0.53 0.02 2.96; O 116: -2.06 -1.61 -1.76; O 95: 0.33 0.27 -3.60; O 87: 1.98 1.75 1.83; Zn 52: -2.08 -1.08 2.45; O 92: -3.43 -0.22 0.95; Ga 9: -3.14 1.64 0.65; Zn 15: -1.24 1.82 3.13; Zn 67: 3.41 -0.83 -4.10; Zn 17: 5.05 -0.03 5.20", "about_this_form": ["This form is a minimum in r²SCAN, but not in HSE06. Relaxing it in HSE06 in our DFT code led to another structure, with a move of 0.6 Å and a formation energy about 0.1 eV lower. All values here, HSE06's included, are at r²SCAN's structure.", "A wider search in r²SCAN has since found a lower form at this site and charge."], "electrons": "one more than O²⁻, OH⁻, H⁻ and H₂ need", "spin's_spread": {"r²SCAN": 0.054, "LAK": 0.052, "HSE06": 0.046}, "atom_with_the_most_spin_in_its_sphere": {"r²SCAN": "Ga 3", "LAK": "Ga 3", "HSE06": "Ga 3"}, "nuclei,_which_are_any_H_and_the_atoms_with_the_most_spin_or_contact_density": [{"nucleus": "¹H of atom 149", "neighbours_(and_how_many_O_each_metal_has)": "Zn at 1.68 Å (3 O), Zn at 1.75 Å (3 O); nearest O at 2.90 and 2.93 Å", "spin_in_s,_p_and_d": {"r²SCAN": "0.002 0.000 0.000", "LAK": "0.001 0.000 0.000", "HSE06": "0.001 0.000 0.000"}, "isotropic_coupling_MHz": {"r²SCAN": 6.3, "LAK": 5.3, "HSE06": 4.5}, "principal_values_MHz": {"r²SCAN": [5.2, 5.8, 7.7], "LAK": [4.2, 4.9, 6.8], "HSE06": [3.4, 4.0, 6.1]}}, {"nucleus": "⁶⁹Ga of atom 3", "neighbours": "O at 1.84, 1.85 and 1.87 Å; nearest metal Zn at 2.67 Å", "from_the_defect_Å": 2.77, "in_the_perfect_film": "O at 1.83, 1.84, 1.84 and 1.89 Å; nearest metal Zn at 2.96 Å", "moved_from_there_Å": 1.0, "spin_in_s,_p_and_d": {"r²SCAN": "0.054 0.067 0.022", "LAK": "0.055 0.068 0.021", "HSE06": "0.059 0.073 0.024"}, "isotropic_coupling_MHz": {"r²SCAN": 1032, "LAK": 1056, "HSE06": 1118}, "principal_values_MHz": {"r²SCAN": [979, 989, 1129], "LAK": [999, 1006, 1163], "HSE06": [1061, 1069, 1223]}}, {"nucleus": "¹⁷O of atom 73", "neighbours_(and_how_many_O_each_metal_has)": "Ga at 1.87 Å (3 O), Zn at 2.00 Å (4 O), Zn at 2.04 Å (4 O), Zn at 2.36 Å (4 O)", "from_the_defect_Å": 2.7, "in_the_perfect_film": "Ga at 1.84 Å (4 O), Zn at 1.90 Å (4 O), Zn at 1.98 Å (4 O)", "moved_from_there_Å": 1.14, "spin_in_s,_p_and_d": {"r²SCAN": "0.010 0.115 0.000", "LAK": "0.010 0.120 0.000", "HSE06": "0.010 0.113 0.000"}, "isotropic_coupling_MHz": {"r²SCAN": -84, "LAK": -89, "HSE06": -85}, "principal_values_MHz": {"r²SCAN": [-61, -62, -129], "LAK": [-67, -68, -132], "HSE06": [-62, -63, -131]}}, {"nucleus": "⁶⁷Zn of atom 67", "neighbours": "O at 1.93, 1.95 and 1.96 Å; nearest metal Ga at 2.67 Å", "from_the_defect_Å": 4.94, "in_the_perfect_film": "O at 1.90, 1.99, 2.00 and 2.01 Å; nearest metal Ga at 3.07 Å", "moved_from_there_Å": 0.27, "spin_in_s,_p_and_d": {"r²SCAN": "0.047 0.052 0.009", "LAK": "0.050 0.056 0.006", "HSE06": "0.051 0.054 0.009"}, "isotropic_coupling_MHz": {"r²SCAN": 216, "LAK": 218, "HSE06": 225}, "principal_values_MHz": {"r²SCAN": [205, 206, 236], "LAK": [206, 208, 240], "HSE06": [214, 215, 246]}}, {"nucleus": "¹⁷O of atom 95", "neighbours_(and_how_many_O_each_metal_has)": "Ga at 1.84 Å (3 O), Ga at 1.87 Å (4 O), Zn at 1.97 Å (4 O)", "from_the_defect_Å": 3.18, "in_the_perfect_film": "Ga at 1.84 Å (4 O), Ga at 1.86 Å (4 O), Zn at 1.93 Å (4 O)", "moved_from_there_Å": 0.14, "spin_in_s,_p_and_d": {"r²SCAN": "0.007 0.082 0.000", "LAK": "0.007 0.085 0.000", "HSE06": "0.007 0.079 0.000"}, "isotropic_coupling_MHz": {"r²SCAN": -58.3, "LAK": -61.6, "HSE06": -59.1}, "principal_values_MHz": {"r²SCAN": [-41.4, -42.0, -91.5], "LAK": [-45.5, -45.8, -93.3], "HSE06": [-42.2, -43.0, -92.1]}}, {"nucleus": "⁶⁷Zn of atom 17", "neighbours": "O at 1.93, 1.94, 1.94 and 2.13 Å; nearest metal Zn at 2.87 Å", "from_the_defect_Å": 7.24, "in_the_perfect_film": "O at 1.93, 1.93, 1.95 and 2.22 Å; nearest metal Zn at 2.86 Å", "moved_from_there_Å": 0.07, "spin_in_s,_p_and_d": {"r²SCAN": "0.002 0.003 0.003", "LAK": "0.001 0.003 0.003", "HSE06": "0.001 0.002 0.002"}, "isotropic_coupling_MHz": {"r²SCAN": 6.8, "LAK": 5.9, "HSE06": 5.9}, "principal_values_MHz": {"r²SCAN": [5.8, 6.1, 8.4], "LAK": [4.9, 5.2, 7.6], "HSE06": [5.1, 5.3, 7.3]}}, {"nucleus": "⁶⁷Zn of atom 37", "neighbours": "O at 1.92, 2.01, 2.04 and 2.05 Å; nearest metal Ga at 2.81 Å", "from_the_defect_Å": 2.71, "in_the_perfect_film": "O at 1.85, 1.89 and 1.98 Å; nearest metal Zn at 2.81 Å", "moved_from_there_Å": 0.81, "spin_in_s,_p_and_d": {"r²SCAN": "0.002 0.001 0.003", "LAK": "0.002 0.001 0.003", "HSE06": "0.002 0.001 0.002"}, "isotropic_coupling_MHz": {"r²SCAN": 11.1, "LAK": 9.6, "HSE06": 10.3}, "principal_values_MHz": {"r²SCAN": [10.1, 11.2, 12.1], "LAK": [8.6, 9.6, 10.6], "HSE06": [9.5, 10.3, 11.2]}}], "ESR_pattern's_standard_deviation_mT": {"whole": {"r²SCAN": 41.3, "LAK": 42.3, "HSE06": 44.8}, "without_the_nucleus_that_adds_most": {"r²SCAN": 1.1, "LAK": 1.4, "HSE06": 1.2}}, "run_times": ["r²SCAN single point with spin, and hyperfine couplings, in VASP (150 atoms): 1,405 s on 16 vCPUs (AMD EPYC).", "LAK single point with spin, and hyperfine couplings, in VASP (150 atoms): 1,462 s on 16 vCPUs (AMD EPYC).", "HSE06 single point with spin, and hyperfine couplings, in VASP (150 atoms): 3,058 s on 32 vCPUs (Intel Xeon)."]}